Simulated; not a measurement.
{"series": "Loss of F from SiF3Z as a radical, in the gas", "what_changes": "the ligand Z, which stays", "about": "These values are gathered from the members' own records, and the series may have further members that aren't given here. A pair of members is compared in the methods that have both. The methods disagree on it if two put it in opposite orders, each by more than any stated margin, and it's otherwise too close to tell if one is within that margin. Signs are counted likewise. A percentage is null where the mean size is within the margin. Agreement between methods doesn't show that they're right.", "quantities": [{"quantity": "the reaction's enthalpy at 298 K, in kJ/mol", "methods_and_checks": ["Single points, in Gaussian bases, on PBE0-D3(BJ) structures, with shared vibrational and spin–orbit terms. CCSD(T) is in a triple-zeta basis, with MP2's correction to quadruple zeta. A member may never have been made. The check that follows covers only the members that are marked as within it. On 36 measured main-group bond enthalpies (nearly all to H, halogens or alkyls, and none of them to Ga or In), ωB97M-V is off by a mean of 10 kJ/mol (3.1%), and passes the marks that were set beforehand."], "members": [{"member": "SiCpF3 (Z = Cp)", "note": "It's within the check.", "ωB97M-V": 678.4, "PBE0-D3(BJ)": 648.7, "r²SCAN-D4": 660.1, "ωB97M(2)": 672.7, "CCSD(T)": 681.1}, {"member": "SiHF3 (Z = H)", "note": "It's within the check.", "ωB97M-V": 679.7, "PBE0-D3(BJ)": 652.8, "r²SCAN-D4": 663.3, "ωB97M(2)": 677.0, "CCSD(T)": 684.8}, {"member": "SiMeF3 (Z = Me)", "note": "It's within the check.", "ωB97M-V": 686.5, "PBE0-D3(BJ)": 658.4, "r²SCAN-D4": 669.1, "ωB97M(2)": 682.3, "CCSD(T)": 689.4}, {"member": "SiEtF3 (Z = Et)", "note": "It's within the check.", "ωB97M-V": 684.4, "PBE0-D3(BJ)": 656.2, "r²SCAN-D4": 666.8, "ωB97M(2)": 680.3, "CCSD(T)": 687.4}, {"member": "Si(SiH3)F3 (Z = SiH3, silyl)", "note": "It's within the check.", "ωB97M-V": 662.4, "PBE0-D3(BJ)": 637.1, "r²SCAN-D4": 648.4, "ωB97M(2)": 661.5, "CCSD(T)": 668.6}, {"member": "SiF4 (Z = F)", "note": "It's within the check.", "ωB97M-V": 681.2, "PBE0-D3(BJ)": 654.2, "r²SCAN-D4": 664.1, "ωB97M(2)": 675.5, "CCSD(T)": 686.8}, {"member": "SiF3Cl (Z = Cl)", "note": "It's within the check.", "ωB97M-V": 670.4, "PBE0-D3(BJ)": 642.5, "r²SCAN-D4": 652.5, "ωB97M(2)": 666.5, "CCSD(T)": 675.1}, {"member": "SiF3Br (Z = Br)", "note": "It's within the check.", "ωB97M-V": 663.0, "PBE0-D3(BJ)": 635.3, "r²SCAN-D4": 645.4, "ωB97M(2)": 660.0, "CCSD(T)": 668.3}, {"member": "SiF3I (Z = I)", "note": "It's within the check.", "ωB97M-V": 653.3, "PBE0-D3(BJ)": 626.1, "r²SCAN-D4": 636.2, "ωB97M(2)": 651.5, "CCSD(T)": 658.8}, {"member": "SiF3(NH2) (Z = NH2, amido)", "note": "It's within the check.", "ωB97M-V": 683.5, "PBE0-D3(BJ)": 655.0, "r²SCAN-D4": 663.5, "ωB97M(2)": 678.7, "CCSD(T)": 686.9}, {"member": "SiF3(NMe2) (Z = NMe2, dimethylamido)", "note": "It's within the check.", "ωB97M-V": 679.0, "PBE0-D3(BJ)": 650.2, "r²SCAN-D4": 658.3, "ωB97M(2)": 674.5, "CCSD(T)": 682.5}, {"member": "SiF3(NEtMe) (Z = NEtMe, ethylmethylamido)", "note": "It's within the check.", "ωB97M-V": 679.7, "PBE0-D3(BJ)": 650.8, "r²SCAN-D4": 659.0, "ωB97M(2)": 674.7, "CCSD(T)": 682.8}, {"member": "SiF3(NEt2) (Z = NEt2, diethylamido)", "note": "It's within the check.", "ωB97M-V": 680.4, "PBE0-D3(BJ)": 651.2, "r²SCAN-D4": 659.8, "ωB97M(2)": 675.3, "CCSD(T)": 683.2}, {"member": "SiF3(OH) (Z = OH, hydroxo)", "note": "It's within the check.", "ωB97M-V": 683.1, "PBE0-D3(BJ)": 655.5, "r²SCAN-D4": 664.6, "ωB97M(2)": 677.7, "CCSD(T)": 687.7}, {"member": "SiF3(OMe) (Z = OMe, methoxo)", "note": "It's within the check.", "ωB97M-V": 683.9, "PBE0-D3(BJ)": 655.7, "r²SCAN-D4": 665.0, "ωB97M(2)": 678.2, "CCSD(T)": 688.0}, {"member": "SiF3(OEt) (Z = OEt, ethoxo)", "note": "It's within the check.", "ωB97M-V": 684.6, "PBE0-D3(BJ)": 656.3, "r²SCAN-D4": 665.7, "ωB97M(2)": 678.8, "CCSD(T)": 688.4}, {"member": "SiF3(OiPr) (Z = OiPr, isopropoxo)", "note": "It's within the check.", "ωB97M-V": 685.0, "PBE0-D3(BJ)": 656.3, "r²SCAN-D4": 665.9, "ωB97M(2)": 678.7, "CCSD(T)": 688.3}, {"member": "SiF3(OtBu) (Z = OtBu, tert-butoxo)", "note": "It's within the check.", "ωB97M-V": 686.8, "PBE0-D3(BJ)": 657.0, "r²SCAN-D4": 667.4, "ωB97M(2)": 680.0, "CCSD(T)": 689.5}, {"member": "SiF3(OSiH3) (Z = OSiH3, siloxo)", "note": "It's within the check.", "ωB97M-V": 685.6, "PBE0-D3(BJ)": 657.2, "r²SCAN-D4": 666.8, "ωB97M(2)": 679.3, "CCSD(T)": 689.3}, {"member": "SiF3(acac) (Z = acac, acetylacetonato)", "note": "It's within the check.", "ωB97M-V": 492.5, "PBE0-D3(BJ)": 472.2, "r²SCAN-D4": 484.4, "ωB97M(2)": 491.9, "CCSD(T)": 484.6}, {"member": "SiF3(Me-amd) (Z = Me-amd, N,N'-dimethylacetamidinato)", "note": "It's within the check.", "ωB97M-V": 676.0, "PBE0-D3(BJ)": 645.9, "r²SCAN-D4": 654.4, "ωB97M(2)": 670.4, "CCSD(T)": 677.1}], "agreement": {"margin": 4.0, "all methods": {"on_each_member's_sign": {"agree": 21, "disagree": 0}, "on_each_pair's_order": {"agree": 122, "disagree": 0, "too_close_to_tell": 88}}, "PBE0-D3(BJ) against ωB97M-V": {"on_each_member's_sign": {"agree": 21, "disagree": 0}, "on_each_pair's_order": {"agree": 133, "disagree": 0, "too_close_to_tell": 77}, "mean_difference": -27.8, "mean_absolute_difference_as_percent_of_the_mean_size": 4.2, "mean_absolute_difference_in_changes_between_members_as_percent_of_their_mean_size": 7.2}, "r²SCAN-D4 against ωB97M-V": {"on_each_member's_sign": {"agree": 21, "disagree": 0}, "on_each_pair's_order": {"agree": 131, "disagree": 0, "too_close_to_tell": 79}, "mean_difference": -18.0, "mean_absolute_difference_as_percent_of_the_mean_size": 2.7, "mean_absolute_difference_in_changes_between_members_as_percent_of_their_mean_size": 10.7}, "ωB97M(2) against ωB97M-V": {"on_each_member's_sign": {"agree": 21, "disagree": 0}, "on_each_pair's_order": {"agree": 125, "disagree": 0, "too_close_to_tell": 85}, "mean_difference": -4.47, "mean_absolute_difference_as_percent_of_the_mean_size": 0.7, "mean_absolute_difference_in_changes_between_members_as_percent_of_their_mean_size": 7.5}, "CCSD(T) against ωB97M-V": {"on_each_member's_sign": {"agree": 21, "disagree": 0}, "on_each_pair's_order": {"agree": 132, "disagree": 0, "too_close_to_tell": 78}, "mean_difference": 3.3, "mean_absolute_difference_as_percent_of_the_mean_size": 0.6, "mean_absolute_difference_in_changes_between_members_as_percent_of_their_mean_size": 9.3}}}, {"quantity": "the length of the bond that breaks, in Å", "methods_and_checks": ["Relaxed in PBE0-D3(BJ), in the DFT code. On 33 measured gas-phase bond lengths, PBE0-D3(BJ) is off by a mean of 0.009 Å (0.5%), and passes the marks that were set beforehand."], "members": [{"member": "SiCpF3 (Z = Cp)", "PBE0-D3(BJ)": 1.579}, {"member": "SiHF3 (Z = H)", "PBE0-D3(BJ)": 1.573}, {"member": "SiMeF3 (Z = Me)", "PBE0-D3(BJ)": 1.579}, {"member": "SiEtF3 (Z = Et)", "PBE0-D3(BJ)": 1.58}, {"member": "Si(SiH3)F3 (Z = SiH3, silyl)", "PBE0-D3(BJ)": 1.582}, {"member": "SiF4 (Z = F)", "PBE0-D3(BJ)": 1.561}, {"member": "SiF3Cl (Z = Cl)", "PBE0-D3(BJ)": 1.566}, {"member": "SiF3Br (Z = Br)", "PBE0-D3(BJ)": 1.567}, {"member": "SiF3I (Z = I)", "PBE0-D3(BJ)": 1.57}, {"member": "SiF3(NH2) (Z = NH2, amido)", "PBE0-D3(BJ)": 1.578}, {"member": "SiF3(NMe2) (Z = NMe2, dimethylamido)", "PBE0-D3(BJ)": 1.581}, {"member": "SiF3(NEtMe) (Z = NEtMe, ethylmethylamido)", "PBE0-D3(BJ)": 1.582}, {"member": "SiF3(NEt2) (Z = NEt2, diethylamido)", "PBE0-D3(BJ)": 1.582}, {"member": "SiF3(OH) (Z = OH, hydroxo)", "PBE0-D3(BJ)": 1.572}, {"member": "SiF3(OMe) (Z = OMe, methoxo)", "PBE0-D3(BJ)": 1.573}, {"member": "SiF3(OEt) (Z = OEt, ethoxo)", "PBE0-D3(BJ)": 1.574}, {"member": "SiF3(OiPr) (Z = OiPr, isopropoxo)", "PBE0-D3(BJ)": 1.575}, {"member": "SiF3(OtBu) (Z = OtBu, tert-butoxo)", "PBE0-D3(BJ)": 1.577}, {"member": "SiF3(OSiH3) (Z = OSiH3, siloxo)", "PBE0-D3(BJ)": 1.57}, {"member": "SiF3(acac) (Z = acac, acetylacetonato)", "PBE0-D3(BJ)": 1.612}, {"member": "SiF3(Me-amd) (Z = Me-amd, N,N'-dimethylacetamidinato)", "PBE0-D3(BJ)": 1.618}]}]}